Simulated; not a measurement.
{"subject": "anatase TiO₂ with Hf on 6.25% of the Ti sites (1.8×10²¹ cm⁻³)", "series": ["Dopants on 6.25% of the Ti sites of anatase TiO₂ (1.8×10²¹ cm⁻³)", "Hf on Ti in anatase TiO₂"], "host": {"name": "anatase TiO₂", "space_group": "I4_1/amd", "conventional_vectors_ang": {"a": [3.778, 0.0, 0.0], "b": [0.0, 3.778, 0.0], "c": [0.0, 0.0, 9.58]}, "about": "Its lattice was relaxed beforehand in our DFT code, with r²SCAN.", "conduction_edge_at": "Γ", "valence_edge_at": "0.86 of the way from Γ to X"}, "cell": {"about": "One neutral dopant in a periodic cell with the undoped lattice, so the dopants form an ordered array, all of them substitutional, with no pairs, clusters or compensating defects. It doesn't show whether so much can be dissolved, or how much of it would be active in a real sample. In particular, one neutral dopant can't form a negative DX centre by taking another's electron.", "formula": "Ti15O32Hf", "nearest_dopants_apart_ang": 7.6, "vectors_ang": [[-7.555, 0.0, 0.0], [0.0, -7.555, 0.0], [-3.778, -3.778, 9.58]]}, "structure": {"method": "r²SCAN in VASP 6.6.1 (our patched build), on a k-mesh of 4×4×4, shifted off Γ, with our own optimiser. PBEsol first relaxed 6 starts with no symmetry in a cell of 96 atoms: the dopant on its site, with its neighbours moved out or in, with a bond broken in either of two ways, and shaken. r²SCAN then relaxed the lowest few there, each with the symmetry that it nearly had, and the best once more with no symmetry and a bond stretched. The lowest, and up to three others that might be lower at this concentration, were then relaxed in this cell. A form with less symmetry is taken only if it's lower by about 0.03 eV. In r²SCAN, a dopant whose valence differs from the replaced atom's began with a moment, and unless one is given lost it, or was lower without it. A hybrid's own relaxation, which wasn't run, might trap a carrier that this leaves free.", "site": "Ti site, beside 6 O", "point_group": "-42m", "keeps_the_site's_symmetry": true, "dopant's_move_ang": 0.0, "bonds_ang": ["O 2.004", "O 2.004", "O 2.004", "O 2.004", "O 2.086", "O 2.086"], "the_replaced_atom's_bonds_ang": ["O 1.932", "O 1.932", "O 1.932", "O 1.932", "O 1.988", "O 1.988"], "atoms_near_the_dopant_ang": ["Hf 0.000 0.000 0.000", "O 0.000 -1.946 -0.476", "O 1.946 0.000 0.476", "O 0.000 1.946 -0.476", "O -1.946 0.000 0.476", "O 0.000 0.000 2.086", "O 0.000 0.000 -2.086", "Ti 1.905 0.000 2.462", "Ti 0.000 -1.905 -2.462", "Ti -1.905 0.000 2.462", "Ti 0.000 1.905 -2.462"]}, "lattice_strain": {"method": "r²SCAN in VASP 6.6.1 (our patched build): the doped cell's stress, less the undoped cell's and corrected for the plane waves' cutoff and the forces left on its atoms, over the host's stiffness. This is the strain that would free the cell, to first order, averaged over the dopant's orientations. It includes the free carriers' own effect. The bands below are at the undoped lattice, and the gap's further change is the undoped host's under this strain, in r²SCAN.", "known_error": "Against measured lattices, for 17 dopants in Si, Ge, diamond, GaAs, GaSb and two oxides, the median error in the strain over the dopants' density was 0.25 Å³, or 9%, with every sign right, which passed our check. In those oxides, Nb's in SrTiO₃ was 1% too large, and Sn's in In₂O₃ 37% too small. It has no layered host.", "mean_linear_strain_percent": 0.443, "by_axis_percent": {"across c": 0.316, "along c": 0.697}, "linear_strain_over_the_dopants'_density_ang3": 2.42, "gap's_further_change_eV": -0.001}, "bands": {"method": "Each method is a self-consistent run in VASP 6.6.1 (our patched build) on the structure above, with a Gaussian smearing of 0.08 eV and no spin–orbit coupling. Our own script unfolds its orbitals by projecting them on the host's Bloch states. A doped cell's band edge is where most of the weight of the host's edge state has gone, so the dopant's own states may lie in the gap beyond it. Where the dopant splits degenerate states, an edge or valley is the mean of those that fold onto one k-point of the cell. Changes are from the same cell with no dopant, and an edge's own shift is against the mean potential at the cores of the host's atoms beyond the dopant's neighbours. A share on an atom is that of the weight within all the atoms' spheres. Carriers count as free where over half of their orbital (or 35%, if that gives a whole number of them) lies on the host's few states nearest the edge, or nearly all on its nearest dozen, and the edge itself holds some. Two filled orbitals that share one such state evenly count as one. The plane waves reach 430 eV, with the PAW files Hf_pv, O_GW and Ti_sv. The array folds host states near the conduction edge onto each other, and the dopant's self-consistent potential mixes them. The scattering potential is the root-mean-square matrix element between those that first become nearly level, about 0.12 eV from the edge and 0.66 Å⁻¹ apart, times the cell's volume. Where a second band is nearly level at the same wavevector, the mean includes the element with it too, which may be zero by symmetry. In the Born approximation the rate of scattering between them goes as its square. It isn't a mobility, and says nothing of scattering between other states. It's left out where the dopant mixes them strongly with further levels.", "known_error": "For 11 isovalent dopants in tetrahedral hosts and In₂O₃, HSE06's change of gap, with the lattice free, always had the measured sign, and a median error of 0.02 eV, or 18% (15 to 34% in the meta-GGAs). It missed our check on the differences between one host's dopants. In our tests on F in ZnO and Al in Si, a cutoff of 620 eV with finer grids moved the meta-GGAs' change of gap, Fermi level and mass by at most 1%. For Al in 54 atoms of Si, a finer k-mesh moved HSE06's by 3%, 1% and under 1%. The array's shape matters. For 147 dopants in two shapes of cell, scaled to one concentration, r²SCAN's change of gap differed by a median of 0.012 eV (28% of it), and for one in ten by over 0.04 eV, or more than its own size.", "HSE06, a screened hybrid": {"k_mesh": "3×3×3, through Γ", "spin": "It was run without spin.", "outcome": "It gives no free carriers.", "undoped_gap_eV": 3.605, "gap_change_eV": 0.06, "conduction_edge": {"shift_eV": 0.034, "weight_kept_percent": 93, "on_the_dopant_percent": 0.7}, "valence_edge": {"shift_eV": -0.026, "weight_kept_percent": 99, "on_the_dopant_percent": 0.4}, "gap_between_the_cell's_filled_and_empty_bands_at_the_k_points_run_eV": 3.649, "conduction_band_at_the_level_that_one_electron_for_each_dopant_would_reach": {"slope_over_the_undoped_band's": 1.02, "at_each_pair_of_k_points": [1.01, 1.01, 1.02, 1.02], "with_only_the_seven_nearest_put_down_to_the_array": 1.01, "with_the_array's_own_slowing": 0.96, "weight_kept_percent": 93, "on_the_dopant_percent": 0.5, "on_the_replaced_atom_when_undoped_percent": 6.0}, "scattering_potential_for_electrons_eV_ang3": 41.0}, "r²SCAN, a meta-GGA": {"k_mesh": "6×6×6, shifted off Γ", "spin": "It was run without spin.", "outcome": "It gives no free carriers.", "undoped_gap_eV": 2.548, "gap_change_eV": 0.053, "conduction_edge": {"shift_eV": 0.032, "weight_kept_percent": 92, "on_the_dopant_percent": 0.6}, "valence_edge": {"shift_eV": -0.021, "weight_kept_percent": 99, "on_the_dopant_percent": 0.4}, "gap_between_the_cell's_filled_and_empty_bands_at_the_k_points_run_eV": 2.586, "conduction_band_at_the_level_that_one_electron_for_each_dopant_would_reach": {"slope_over_the_undoped_band's": 1.02, "at_each_pair_of_k_points": [1.02, 1.02, 1.02, 1.02], "with_only_the_seven_nearest_put_down_to_the_array": 1.01, "with_the_array's_own_slowing": 0.96, "weight_kept_percent": 92, "on_the_dopant_percent": 0.4, "on_the_replaced_atom_when_undoped_percent": 6.0}, "scattering_potential_for_electrons_eV_ang3": 38.0}, "TASK, a meta-GGA made for band gaps": {"k_mesh": "6×6×6, shifted off Γ", "spin": "It was run without spin.", "outcome": "It gives no free carriers.", "undoped_gap_eV": 2.994, "gap_change_eV": 0.059, "conduction_edge": {"shift_eV": 0.043, "weight_kept_percent": 92, "on_the_dopant_percent": 0.5}, "valence_edge": {"shift_eV": -0.016, "weight_kept_percent": 99, "on_the_dopant_percent": 0.4}, "gap_between_the_cell's_filled_and_empty_bands_at_the_k_points_run_eV": 3.036, "conduction_band_at_the_level_that_one_electron_for_each_dopant_would_reach": {"slope_over_the_undoped_band's": 1.02, "at_each_pair_of_k_points": [1.01, 1.02, 1.03, 1.02], "with_only_the_seven_nearest_put_down_to_the_array": 1.01, "with_the_array's_own_slowing": 0.96, "weight_kept_percent": 92, "on_the_dopant_percent": 0.3, "on_the_replaced_atom_when_undoped_percent": 6.0}, "scattering_potential_for_electrons_eV_ang3": 38.0}, "LAK, a meta-GGA made for gaps and bonding": {"k_mesh": "6×6×6, shifted off Γ", "spin": "It was run without spin.", "outcome": "It gives no free carriers.", "undoped_gap_eV": 2.74, "gap_change_eV": 0.057, "conduction_edge": {"shift_eV": 0.036, "weight_kept_percent": 92, "on_the_dopant_percent": 0.6}, "valence_edge": {"shift_eV": -0.021, "weight_kept_percent": 99, "on_the_dopant_percent": 0.4}, "gap_between_the_cell's_filled_and_empty_bands_at_the_k_points_run_eV": 2.782, "conduction_band_at_the_level_that_one_electron_for_each_dopant_would_reach": {"slope_over_the_undoped_band's": 1.02, "at_each_pair_of_k_points": [1.02, 1.01, 1.02, 1.02], "with_only_the_seven_nearest_put_down_to_the_array": 1.01, "with_the_array's_own_slowing": 0.96, "weight_kept_percent": 92, "on_the_dopant_percent": 0.4, "on_the_replaced_atom_when_undoped_percent": 6.0}, "scattering_potential_for_electrons_eV_ang3": 38.0}, "agreement": "The methods agree on the number of free carriers. At the undoped lattice the gap widens in HSE06, r²SCAN, TASK and LAK."}, "run_times": ["PBEsol relaxation of a doped cell in VASP, 6 runs (96 atoms): 834 to 2,082 s each on 8 vCPUs (Intel Xeon).", "r²SCAN relaxation of a doped cell in VASP, 2 runs (96 atoms): 715 to 5,452 s each on 32 vCPUs (Intel Xeon).", "r²SCAN relaxation of a doped cell in VASP (48 atoms): 1,521 s on 16 vCPUs (AMD EPYC).", "r²SCAN stress of the doped cell in VASP (48 atoms): 2,532 s on 16 vCPUs (Intel Xeon).", "r²SCAN stress of the undoped cell in VASP (48 atoms): 1,347 s on 16 vCPUs (AMD EPYC).", "r²SCAN bands of the doped cell in VASP (48 atoms): 573 s on 32 vCPUs (Intel Xeon).", "r²SCAN bands of the undoped cell in VASP (48 atoms): 564 s on 32 vCPUs (AMD EPYC).", "TASK bands of the doped cell in VASP (48 atoms): 564 s on 32 vCPUs (AMD EPYC).", "TASK bands of the undoped cell in VASP (48 atoms): 972 s on 32 vCPUs (AMD EPYC).", "LAK bands of the doped cell in VASP (48 atoms): 686 s on 32 vCPUs (Intel Xeon).", "LAK bands of the undoped cell in VASP (48 atoms): 686 s on 32 vCPUs (AMD EPYC).", "HSE06 bands of the doped cell in VASP (48 atoms): 8,671 s on 32 vCPUs (AMD EPYC).", "HSE06 bands of the undoped cell in VASP (48 atoms): 7,617 s on 32 vCPUs (AMD EPYC)."]}